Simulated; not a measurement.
{"formula": "La2Ni2Cu", "space_group": "P4/mbm", "property": "optical response and colour of a metal", "method": {"name": "r²SCAN", "program": "dft", "known_error": "In our tests on 21 metals, its reflectance near 633 nm missed the measured one by 4 percentage points in the median, but by 19 to 28 in copper, TiN and AuAl₂, and in an earlier test by 38 in VN."}, "notes": ["The spectrum is that of independent particles, without local fields or spin–orbit coupling. The free electrons' damping isn't calculated, but taken as 0.1 eV. The transitions between bands are smeared by 0.1 eV, and their lifetimes, which would smooth peaks and dips, are left out.", "A reflectance is a flat surface's at normal incidence, and the colour is that of its mirror reflection in daylight. They and ε are means over polarisations. The film is free-standing and has that mean ε, and the sunlight is AM1.5G. The sphere is far smaller than the wavelength, and a value for a range is a mean over photon energy.", "r²SCAN puts the filled d bands of Cu too high, so any transitions from them begin too low, in a true metal by some tenths of an eV. r²SCAN misplaces the f levels of La, so the transitions from or to them are unreliable.", "The lowest plasmon is taken as the first energy at which ε₁ rises through zero with an ε₂ under 2, or under 5 if that zero is sharp. The strongest peak of energy loss can lie far higher. Over 8 eV ε₁ often grazes zero, so the plasmon can be many eV wide, and another zero could have counted. Its energy hasn't been tested against measurement."], "structure": {"cell": {"a": 7.318, "c": 3.837}, "sites": [["La", "4g", 0.1838, 0.6838, 0], ["Ni", "4h", 0.3822, 0.8822, 0.5], ["Cu", "2b", 0, 0, 0.5]], "relaxed_in": "r²SCAN", "starting_structure": "a calculated one from the Alexandria database"}, "values": {"unscreened_plasma_energy_of_free_electrons_eV": 3.54, "least_unscreened_plasma_energy_over_polarisations_eV": 3.48, "polarisation_of_plasmon_and_onset": "none, as they are those of the mean ε", "lowest_plasmon_eV": 11.15, "interband_onset_eV": null, "reflectance_percent": {"450 nm": 56, "550 nm": 59, "633 nm": 61, "650 nm": 61}, "permittivity_at_633_nm": {"ε1": -5.1, "ε2": 23}, "interband_ε2": {"0.5 eV": 86, "0.75 eV": 49, "1 eV": 43, "1.25 eV": 30, "1.5 eV": 27, "2 eV": 22, "3 eV": 12, "5 eV": 6.9}, "plasmonic_quality_−ε1/ε2_at_633_nm": 0.22, "colour_CIELAB": {"L*": 82, "a*": 1, "b*": 3, "C*": 3}, "sunlight_absorbed_by_an_opaque_piece_percent": 38, "daylight_through_a_10_nm_film_percent": 23, "width_of_hyperbolic_range_eV": 0.0, "absorption_of_a_small_sphere_in_water_um2_per_um3": {"400 to 700 nm": 17, "700 to 1350 nm": 4.5}, "mean_interband_ε2_from_800_to_2500_nm": 43}, "ground_state": {"method": "r²SCAN", "program": "dft", "energy_above_hull_meV_per_atom": 74, "magnetic_order": "none"}, "notes_on_the_results": {"notes": ["The free electrons' plasma energy is 3.54 eV (3.5 across c and 3.7 along c). With the transitions between bands, the lowest plasmon lies at 11.15 eV, where the mean ε₁ rises through zero and ε₂, with the free electrons' part, is 0.78.", "The mean ε₂ of the transitions between bands is already over 1 at 0.3 eV, the lowest energy that is looked at, so no onset is given. A clear window, in which it stays under 1 just above the plasmon, is looked for only where the plasmon lies under 5 eV.", "The absorption of a small sphere of it in water has no strong, clear peak between 0.5 and 5 eV, but rises to 78 μm² per μm³ by 5 eV. The sphere's plasmon needs ε₁ near −3.5 and a small ε₂.", "From 0.71 eV to 1.70 eV, ε₁ is negative for one polarisation and positive for another. But to count as hyperbolic it has to be larger in size than ε₂ in both, and no such range is 0.05 eV wide. Within that stretch it comes nearest at 0.95 eV, where ε is −23 + 55i across c and 15 + 36i along c.", "The remaining notes are on the crystal's structure and ground state.", "Another structure of this formula, one from Alexandria in space group Immm, lies 68 meV per atom below the crystal."]}, "run_times": {"this_property": ["r²SCAN single point with independent-particle optics (10 atoms, 300 k-points, 150-point k-mesh for the optics, 207 bands, k·p interpolation between the k-points): 2.6 min on 4 vCPUs (Intel Xeon)."]}}